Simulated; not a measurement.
{"formula": "PdAuF4", "space_group": "C2/c", "property": "orbital make-up of the electronic states", "method": {"name": "r²SCAN, with Löwdin's projections of the states", "program": "our DFT code", "known_error": "In our tests on 61 crystals, our DFT code and VASP agreed within 0.05 eV on a centre and 1 point on a share nine times in ten, but another choice of orbitals often changes a share by 10 to 60% of itself, and typically moves a centre by 0.1 eV, or by 0.3 for an early metal's d and 0.7 for a metal's p."}, "notes": ["Our DFT code projects the states on free atoms' orbitals, made orthogonal by Löwdin's method, and our own script averages over energy, so counts and shares are approximate.", "A shell's centre is the mean energy of the middle 80% of its filled states, over all its element's atoms, and its marks are the means around their 10% and 90% points. Its count includes its share of the bonds, so a formally empty shell has one too.", "What a shell has below the lowest energy that is counted, as in the 2s bands of N, O and F, is left out, so its count can be short.", "Energies are from the Fermi level, and states are counted down to −12 eV. A shell may have gaps between its marks, so its centre is a mean and needn't be a level. Weight in a distant band can pull a mark far out, and the centre too.", "Densities of states are of both spins, and are converged to about 5%, except beside narrow peaks and in dips. Those at the Fermi level are averaged over about 0.1 eV, so beside a steep edge they take in its tail.", "The rest of the states lies in shells that aren't named, such as most elements' outer s, or in no orbital, as between the atoms. Most metals' empty p shells aren't projected on, so their neighbours' counts and shares take in part of that weight.", "These states are calculated without spin–orbit coupling, which would split Au 5d.", "The remaining notes are on the crystal's structure and ground state.", "Without a U, r²SCAN can turn an insulating oxide or halide with moments into a metal.", "r²SCAN can give a metal moments that are too large, or that the real one lacks, and can choose the wrong order."], "structure": {"cell": {"a": 7.008, "b": 12.857, "c": 5.419, "beta": 128.07}, "sites": [["Pd", "4e", 0, 0.3109, 0.25], ["Au", "4a", 0, 0, 0], ["F", "8f", 0.1842, 0.4237, 0.2124], ["F", "8f", 0.1992, 0.1993, 0.249]], "relaxed_in": "r²SCAN", "starting_structure": "a calculated one from the Alexandria database"}, "values": {"filled_shells": {"Pd 4d": {"electrons_per_atom": 8.0, "centre_eV": -3.17, "lower_mark_eV": -6.4, "upper_mark_eV": -1.2}, "Au 5d": {"electrons_per_atom": 9.4, "centre_eV": -2.93, "lower_mark_eV": -5.8, "upper_mark_eV": -1.5}, "F 2p": {"electrons_per_atom": 5.6, "centre_eV": -4.74, "lower_mark_eV": -6.8, "upper_mark_eV": -2.1}}, "states_at_the_fermi_level_per_eV_per_atom": 0.31, "mean_states_per_eV_per_atom_in_ranges_from_the_fermi_level": {"−1.5 to 0 eV": 0.4, "−0.3 to 0 eV": 0.2, "0 to 0.3 eV": 0.37, "0 to 1.5 eV": 0.32}, "shares_at_the_fermi_level_percent": {"Pd 4d": 45, "F 2p": 36, "Au 5d": 12, "the rest": 8}, "states_at_the_fermi_level_per_eV_per_atom_of_its_element": {"Pd 4d": 0.83, "Au 5d": 0.21, "F 2p": 0.16}}, "ground_state": {"method": "r²SCAN", "program": "our DFT code", "energy_above_hull_meV_per_atom": 95, "magnetic_order": "antiferromagnetic"}, "notes_on_the_results": {"notes": ["Within 1.5 eV of the Fermi level the density of states, per eV and atom and averaged over about 0.1 eV, is highest (0.96) at the lower end of that range. Within 1.5 eV of the Fermi level it is lowest (0.050) at +0.70 eV."]}, "run_times": {"this_property": ["Our DFT code, r²SCAN single point with density of states (24 atoms, 147 k-points, 780-point k-mesh for the density of states, spin-polarised): 2.8 min on 16 vCPUs (AMD EPYC)."]}}